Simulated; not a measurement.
{"reaction": "WF4 + H2 → WHF3 + HF", "what": "Exchange of F in tungsten tetrafluoride with H2, in the gas", "about": "Each species is calculated as one uncharged molecule in vacuum, in its lowest form found, whatever its form in a real solid, liquid or vapour. Molecules are chosen to fill series, and some have never been made.", "series": ["Exchange of F in MF4 with H2, in the gas", "Exchange of X in WX4 with H2, in the gas", "Exchange of F in WF4 with a co-reactant, in the gas"], "method": {"program": "The DFT code, in Gaussian basis sets, with all electrons and scalar relativity (X2C).", "structures": "Shapes, conformers and spins were searched with the learned potential OrbMol-v2. The lowest few of each spin were then relaxed in PBE0-D3(BJ), which also gave the harmonic vibrations. That used x2c-TZVPPall on C and H, and the energies' basis on other atoms.", "energies": "Single points on those structures, each with a search for lower electronic states, in x2c-TZVPPall (quadruple zeta from K on) with added diffuse functions, and with no counterpoise correction. Open shells are unrestricted, and so is a singlet where that lowers it. Each species has the spin that is lowest in ωB97M-V, which is the main method. ωB97M(2) is a double hybrid. Its second-order term can fail badly for a partly filled d shell, above all in the first row.", "CCSD(T)": "On restricted Hartree–Fock orbitals, in x2c-TZVPPall, plus MP2's change on going to x2c-QZVPPall with added diffuse functions. Hf to Hg instead have cc-pwCVTZ-PP and cc-pwCVQZ-PP, with core potentials. The valence is correlated, with any shells just under it, and the rest is frozen. It isn't extrapolated to a complete basis.", "thermal_terms": "An ideal gas at 1 bar, of rigid rotors with PBE0-D3(BJ)'s unscaled harmonic vibrations. The entropy of modes under about 100 cm⁻¹ is damped by Grimme's formula. Only one conformer counts, so entropies and free energies of floppy molecules are rough. All the methods share these terms, and the spin–orbit shift.", "charges_and_bond_orders": "Intrinsic charges and spin populations come from the DFT code's own form of intrinsic atomic orbitals, and bond orders are Wiberg–Mayer indices in similar orbitals.", "spin_orbit_coupling": "Its shift is that of self-consistent two-component PBE0, in a triple-zeta basis with spin–orbit core potentials on heavy atoms. A light degenerate radical has its first-order lowering instead, and a free F, Cl or Br atom has its hydride's shift plus that lowering (an atom's from the DFT code's built-in PBE atom)."}, "check_against_measurements": "This reaction counts as unchecked, as the check had too few cases like it. On 30 measured exchange enthalpies (nearly all the mean, per ligand, of replacing all of a centre's halides, methyls or hydrides with HF or water), ωB97M-V is off by a mean of 5 kJ/mol (11%), and passes the marks that were set beforehand.", "check_of_the_search": "Of 139 random reactions that were searched again, with 2.5 times the effort and other random starts, 0 of 263 species and 2 of 32 saddles came out over 4 kJ/mol lower. The largest fall in a barrier was 41 kJ/mol (13%). The reaction enthalpies moved by a mean of 0.1 kJ/mol (0.04%). That leaves out 1 whose repeat hadn't ended.", "doubts": ["Some of these results are doubtful; see the notes after them."], "products_less_reactants": {"enthalpy_at_298_K_kJ_per_mol": {"ωB97M-V": 108.1, "PBE0-D3(BJ)": 89.5, "r²SCAN-D4": 119.8, "ωB97M(2)": 122.0, "CCSD(T)": 116.7}, "agreement": "The 5 values agree on its sign. They span 33 kJ/mol, or 30% of ωB97M-V's.", "its_parts_kJ_per_mol": {"ωB97M-V electronic energy": 96.7, "spin–orbit shift": 5.5, "PBE0-D3(BJ) zero-point energy": 6.0, "heating to 298 K": -0.1}, "PBE0-D3(BJ)_entropy_at_298_K_J_per_mol_K": 51, "ωB97M-V_Gibbs_energy_at_1_bar_kJ_per_mol": {"298 K": 93, "500 K": 83, "700 K": 73}, "D3(BJ)_dispersion's_part_of_PBE0's_value_kJ_per_mol": 0.4}, "barrier": {"path": "One step, in the reactant's spin, in which one molecule of the co-reactant binds to the centre, and passes a hydrogen to the leaving ligand's donor atom. No other mechanism was searched, and one may be faster. Oxidative addition followed by reductive elimination, a common path on a centre with d electrons to spare, wasn't searched. No saddle in the product's spin was searched, nor the crossing to it, so the real rate may be higher or lower by powers of ten.", "search": "It's the lowest found in 16 tries with the learned potential OrbMol-v2, refined in PBE0-D3(BJ). It was followed downhill to both sides in PBE0-D3(BJ) too.", "check_against_measurements": "This kind of step is unchecked, as the check had no such case. A check on 9 measured activation energies (of β-hydride elimination from alkyls of B, Al and Ga, and of the decay of SiH4, Si2H6 and GeH4) missed its marks, as only 5 gave a saddle in PBE0. With ωB97M-V added for such saddles, 9 of the same cases give one, and ωB97M-V is off by a mean of 10 kJ/mol (6.3%), and most on Si2H6, whose saddle lies under its products. Its changes between like molecules are 83% off, and too few are clear for a verdict.", "notes": ["The saddle is a singlet, and leads to products of that spin or to their complex. Reaching the triplet product needs a change of spin, and a saddle in that spin may lie lower."], "from_the_separate_reactants_to_the_saddle_without_tunnelling": {"enthalpy_at_298_K_kJ_per_mol": {"ωB97M-V": 133.5, "PBE0-D3(BJ)": 117.4, "r²SCAN-D4": 118.6, "ωB97M(2)": 138.0, "CCSD(T)": 143.2}, "agreement": "The 5 values agree on its sign. They span 26 kJ/mol, or 19% of ωB97M-V's.", "its_parts_kJ_per_mol": {"ωB97M-V electronic energy": 131.8, "spin–orbit shift": -1.7, "PBE0-D3(BJ) zero-point energy": 10.7, "heating to 298 K": -7.2}, "PBE0-D3(BJ)_entropy_at_298_K_J_per_mol_K": -110, "ωB97M-V_Gibbs_energy_at_1_bar_kJ_per_mol": {"298 K": 166, "500 K": 189, "700 K": 213}, "D3(BJ)_dispersion's_part_of_PBE0's_value_kJ_per_mol": -3.4}, "saddle_in_PBE0-D3(BJ)": {"imaginary_wavenumber_cm⁻¹": 920, "breaking": [{"bond": "H–H", "length_Å": 1.026, "order": 0.37}, {"bond": "W–F", "length_Å": 2.123, "order": 0.41}], "forming": [{"bond": "F–H", "length_Å": 1.187, "order": 0.33}, {"bond": "W–H", "length_Å": 1.798, "order": 0.5}], "moving_hydrogen's_intrinsic_charge_e": 0.31, "centre's_intrinsic_charge_e": 1.61, "atoms_Å": "W 0.000 0.000 0.000; F -0.001 -1.786 -0.429; F 0.156 1.698 0.682; F 1.172 -0.587 1.670; F -0.436 0.561 -1.694; H -0.951 -0.426 1.466; H -0.004 -0.584 1.829"}}, "rates": {"method": "Transition-state theory for this one path, with no tunnelling or recrossing, for a free precursor molecule in 100 Pa of the co-reactant. It's capped where the step or its reverse would outrun the collisions of hard spheres 5 Å across. Oxidative addition followed by reductive elimination, a common path on a centre with d electrons to spare, wasn't searched. No saddle in the product's spin was searched, nor the crossing to it, so the real rate may be higher or lower by powers of ten. It's the forward rate alone, in the high-pressure limit, so a small molecule at a reactor's pressure can be far slower, and a surface far faster. The rates aren't checked against measurements, and an error of 10 kJ/mol changes one 8-fold at 300 °C. The methods share their entropies, whose error can be tenfold too, and isn't in the spread.", "200 °C": {"log10_of_the_rate_per_s": {"ωB97M-V": -10.5, "PBE0-D3(BJ)": -8.8, "r²SCAN-D4": -8.9, "ωB97M(2)": -11.0, "CCSD(T)": -11.6}, "spread_across_methods_in_powers_of_ten": 2.8, "in_ωB97M-V": {"set_by": "the saddle", "ΔH_kJ_per_mol": 131, "log10_of_the_prefactor_of_exp(−ΔH/RT)_per_s": 3.9}}, "300 °C": {"log10_of_the_rate_per_s": {"ωB97M-V": -7.9, "PBE0-D3(BJ)": -6.5, "r²SCAN-D4": -6.6, "ωB97M(2)": -8.4, "CCSD(T)": -8.8}, "spread_across_methods_in_powers_of_ten": 2.3, "in_ωB97M-V": {"set_by": "the saddle", "ΔH_kJ_per_mol": 130, "log10_of_the_prefactor_of_exp(−ΔH/RT)_per_s": 3.9}}, "400 °C": {"log10_of_the_rate_per_s": {"ωB97M-V": -6.1, "PBE0-D3(BJ)": -4.9, "r²SCAN-D4": -5.0, "ωB97M(2)": -6.5, "CCSD(T)": -6.9}, "spread_across_methods_in_powers_of_ten": 2.0, "in_ωB97M-V": {"set_by": "the saddle", "ΔH_kJ_per_mol": 129, "log10_of_the_prefactor_of_exp(−ΔH/RT)_per_s": 3.9}}}, "species": [{"species": "WF4", "name": "tungsten tetrafluoride", "formula": "F4W", "spin": "singlet", "spins_tried": ["singlet", "triplet"], "electronic_energies_of_other_low_spins_over_this_one_kJ_per_mol": {"triplet": {"ωB97M-V": 52.8, "PBE0-D3(BJ)": 37.0, "r²SCAN-D4": 46.2, "ωB97M(2)": 64.7}}, "starts_relaxed": {"by the learned potential": 34, "by DFT, until clearly higher": 10}, "in_PBE0-D3(BJ)": {"bonds_to_the_centre": [{"ligand": "F", "count": 4, "distances_Å": {"W–F": 1.821}, "bond_order": 0.88, "relaxed_force_constant_N_per_m": 532, "ligand's_intrinsic_charge_e": -0.42}], "angles_degrees": {"F–W–F": [92, 159]}, "centre's_charge_e": {"intrinsic": 1.69, "Bader": 2.49}, "dipole_moment_D": 0.0, "highest_filled_level_eV": -7.31, "orbital_gap_eV": 3.95, "zero_point_energy_kJ_per_mol": 23.1, "entropy_at_298_K_J_per_mol_K": 331, "strongest_harmonic_infrared_bands_[cm⁻¹,km/mol]": [[167, 3], [192, 33], [700, 15], [724, 439]], "atoms_Å": "W 0.000 0.000 0.000; F 0.075 -1.737 -0.541; F 0.448 1.759 0.153; F 0.791 -0.401 1.591; F -1.314 0.378 -1.203"}}, {"species": "H2", "name": "hydrogen", "formula": "H2", "smiles": "[H][H]", "spin": "singlet"}, {"species": "WHF3", "name": "trifluorohydridotungsten", "formula": "HF3W", "spin": "triplet", "⟨S²⟩_in_ωB97M-V": 2.007, "spins_tried": ["singlet", "triplet"], "electronic_energies_of_other_low_spins_over_this_one_kJ_per_mol": {"broken-symmetry singlet (a mixture of spins, with ⟨S²⟩ = 1.00 in ωB97M-V)": {"ωB97M-V": 36.5, "PBE0-D3(BJ)": 37.5, "r²SCAN-D4": 34.1, "ωB97M(2)": 35.5}}, "starts_relaxed": {"by the learned potential": 34, "by DFT, until clearly higher": 10}, "in_PBE0-D3(BJ)": {"bonds_to_the_centre": [{"ligand": "H", "count": 1, "distances_Å": {"W–H": 1.665}, "bond_order": 0.94, "relaxed_force_constant_N_per_m": 260, "ligand's_intrinsic_charge_e": -0.13}, {"ligand": "F", "count": 3, "distances_Å": {"W–F": 1.855}, "bond_order": 0.83, "relaxed_force_constant_N_per_m": 451, "ligand's_intrinsic_charge_e": -0.48}], "angles_degrees": {"F–W–F": [118], "F–W–H": [98]}, "centre's_charge_e": {"intrinsic": 1.57, "Bader": 2.24}, "centre's_intrinsic_spin_population": 1.89, "dipole_moment_D": 0.77, "highest_filled_level_eV": -6.55, "orbital_gap_eV": 4.62, "zero_point_energy_kJ_per_mol": 30.7, "entropy_at_298_K_J_per_mol_K": 339, "strongest_harmonic_infrared_bands_[cm⁻¹,km/mol]": [[160, 10], [270, 107], [690, 319], [705, 12], [2104, 43]], "atoms_Å": "W 0.000 0.000 0.000; H -0.229 -1.174 -1.158; F -1.770 0.522 0.190; F 0.738 -1.083 1.313; F 1.137 1.098 -0.971"}}, {"species": "HF", "name": "hydrogen fluoride", "formula": "HF", "smiles": "F", "spin": "singlet"}], "notes_on_the_results": {"doubts": ["In ωB97M-V, the saddle is a mixture of spins (⟨S²⟩ is 0.30, against 0.00 for a pure singlet), and its energy isn't corrected for that."]}, "run_times": ["search over shapes, conformers and spins, with the learned potential OrbMol-v2, 4 runs (2 to 5 atoms): 10 to 29 s each on 4 vCPUs (AMD EPYC).", "PBE0-D3(BJ) relaxations and vibrations, in the DFT code, 4 runs (2 to 5 atoms): 3 to 1,660 s each on 4 vCPUs (AMD EPYC).", "single points in four functionals, with PBE0's charges and bond orders, in the DFT code, 7 runs (2 to 7 atoms): 9 to 210 s each on 4 vCPUs (AMD EPYC).", "PBE0 single points without and with spin–orbit coupling, in the DFT code, 5 runs (2 to 7 atoms): 3 to 67 s each on 4 vCPUs (AMD EPYC).", "CCSD(T) in a triple-zeta basis, and MP2 in a quadruple-zeta one, in the DFT code, 2 runs (5 atoms): 43 to 132 s each on 8 vCPUs (AMD EPYC).", "CCSD(T) in a triple-zeta basis, and MP2 in a quadruple-zeta one, in the DFT code, 2 runs (2 atoms): 3 s each on 4 vCPUs (AMD EPYC).", "search for the saddle point, with the learned potential OrbMol-v2 (7 atoms): 80 s on 4 vCPUs (AMD EPYC).", "PBE0-D3(BJ) saddle search and vibrations, in the DFT code (7 atoms): 824 s on 4 vCPUs (AMD EPYC).", "CCSD(T) in a triple-zeta basis, and MP2 in a quadruple-zeta one, in the DFT code (7 atoms): 37 s on 16 vCPUs (AMD EPYC)."]}